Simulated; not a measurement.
{"formula": "Cr(OH)F", "space_group": "P2_12_12_1", "property": "refractive index and optical absorption", "method": {"name": "r²SCAN+U by independent particles, moved to HSE06's gap, without excitons, local fields, phonons or spin–orbit coupling", "program": "dft", "known_error": "We have no test on magnets, and in our tests on 54 other crystals with direct gaps over 1.2 eV, it missed the refractive index measured below the gap by 3% on average."}, "notes": ["In a magnet one shift for all transitions is crude, and those within an ion's own shell, which colour many such crystals, are missing.", "The onsets share the error of HSE06's gap. In our tests on 44 magnetic insulators of 3d metals, HSE06 missed the measured gap, mostly an edge of absorption, by 0.7 eV on average, and was usually too wide.", "Coordinates of k are in the reciprocal axes of the conventional cell.", "The remaining notes are on the crystal's structure and ground state.", "In our tests on oxides, the gap in r²SCAN with a U missed measured ones by 0.5 eV on average, and was about as often too wide as too narrow.", "r²SCAN+U can choose the wrong magnetic order, or give one to a crystal that really has none."], "values": {"refractive_index_at_long_wavelengths": 1.7, "electronic_permittivity": 2.91, "refractive_index_at_589_nm": 1.73, "refractive_index_at_589_nm_by_polarisation": {"along a": 1.74, "along b": 1.74, "along c": 1.72}, "birefringence_at_long_wavelengths": 0.018, "birefringence_at_589_nm": 0.021, "abbe_number": 30, "onset_of_direct_absorption_at_1_per_μm_eV": 3.83, "onset_above_band_gap_eV": 0.11, "onset_of_direct_absorption_at_10_per_μm_eV": 3.92, "direct_absorption_at_589_nm_per_μm": 0, "efficiency_of_an_ideal_solar_cell_0.5_μm_thick_by_direct_absorption_percent": 0.2}, "structure": {"cell": {"a": 4.7, "b": 5.176, "c": 6.37}, "sites": [["Cr", "4a", 0.2264, 0.0245, 0.1258], ["O", "4a", 0.0007, 0.3704, 0.1212], ["H", "4a", 0.1591, 0.4931, 0.1078], ["F", "4a", 0.0631, 0.3059, 0.6284]], "relaxed_in": "r²SCAN+U (U = 1 eV on Cr)", "starting_structure": "a calculated one from the Open Quantum Materials Database"}, "ground_state": {"method": "r²SCAN+U", "program": "dft", "energy_above_hull_meV_per_atom": 109, "magnetic_order": "antiferromagnetic"}, "notes_on_the_results": {"notes": ["Every transition is moved up by 1.69 eV, which makes the least direct gap 3.83 eV, as in HSE06. The band gap in HSE06 is 3.71 eV, and without phonons nothing is absorbed between the two.", "The transition across r²SCAN+U's least direct gap, at a point near k = (0.19, 0.03, 0.15), is weak: its Kane energy 2|p|²/m is 0.03 eV, as a mean over polarisations (0.07 along a, 0.00 along b and 0.03 along c). No transition at that point up to 3.0 eV higher has a mean Kane energy of 1 eV. But absorption is strong just above that gap, so the transition across the least direct gap doesn't describe the edge.", "The polarisations' onsets lie close together: their spread, from where one reaches 1 per μm to where all do, is 0.02 eV.", "Up to 11 eV, the mean ε₂, smoothed by 0.1 eV, has 5 peaks, of which the lowest in energy and the most prominent are 0.99 at 4.0 eV, 1.3 at 5.9 eV, 1.0 at 7.1 eV and 3.0 at 8.7 eV."]}, "run_times": {"this_property": ["HSE06 single point with band energies (16 atoms, 54 k-points, bands at 7 k-points, spin-polarised): 28 s on 16 vCPUs (AMD EPYC).", "r²SCAN+U single point with independent-particle optics (16 atoms, 240 k-points, 120-point k-mesh for the optics, 115 bands, k·p interpolation between the k-points, spin-polarised): 31 s on 16 vCPUs (AMD EPYC).", "r²SCAN+U single point with independent-particle optics (16 atoms, 240 k-points, 1 k-point for the optics, 42 empty bands, spin-polarised): 35 s on 16 vCPUs (AMD EPYC).", "Together these used 25 vCPU-minutes."]}}